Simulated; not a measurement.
{"formula": "Sr2Co2Si2C", "space_group": "C2/m", "property": "relaxed structure and formation energy", "method": {"name": "r²SCAN", "program": "dft", "known_error": "On magnetic metals in our tests, it missed measured formation enthalpies by 0.08 eV per atom and volumes by 2% on average. Its competing phases and elements may have used any of our builds. Put on one zero, their energies agreed within 0.13 meV per atom in nine of ten, but about one magnetic run in fifty ended in another state."}, "notes": ["A learned potential took the relaxation's first steps, and DFT finished it. No distortion of lower symmetry was looked for, except any that an order of spins or orbitals brings, so the crystal may be unstable against one.", "The hull is built from a list of measured and predicted phases of these elements, in the same method. Most of those were relaxed by a learned potential and then loosely by DFT, which in a few left the potential's cell as it was.", "In our tests the cohesive energies of 22 transition metals missed by 0.4 eV per atom on average, and a compound carries its elements' errors in proportion.", "The states at the Fermi level are averaged over about 0.1 eV.", "Our list of phases has no other structure of this formula, so none was compared.", "r²SCAN puts the magnetic metals Cr, Fe and Co too low in energy beside many of their compounds, so one that has been made can seem unstable, most of all where that element is among its competing phases. In our tests, the formation energies of CoSb, Co₂P, Zr₂Co, HfCo₂, FeGe, FeSi and Cr₃Si lay about 0.1 to 0.2 eV per atom above measured ones, but those of Pt's alloys with Cr or Fe (CrPt₃, FePt, FePt₃ and Fe₃Pt) lay about as far below."], "caution": "Some of these results are doubtful; see the notes after them.", "structure": {"cell": {"a": 11.077, "b": 4.019, "c": 7.218, "beta": 126.81}, "sites": [["Sr", "4i", 0.4429, 0, 0.6891], ["Co", "4i", 0.1824, 0, 0.0761], ["Si", "4i", 0.2, 0, 0.7773], ["C", "2a", 0, 0, 0]], "relaxed_in": "r²SCAN", "before_relaxation": {"source": "a calculated one from the Alexandria database", "space_group": "C2/m", "cell": {"a": 11.061, "b": 4.016, "c": 7.244, "beta": 126.4}, "sites": [["Sr", "4i", 0.4421, 0, 0.6892], ["Co", "4i", 0.183, 0, 0.071], ["Si", "4i", 0.1966, 0, 0.769], ["C", "2a", 0, 0, 0]]}}, "values": {"formation_energy_eV_per_atom": -0.306, "energy_above_hull_meV_per_atom": 72, "cohesive_energy_eV_per_atom": 4.59, "band_gap_eV": 0.0, "states_at_fermi_level_per_eV_per_atom": 0.46, "unenhanced_sommerfeld_coefficient_mJ_per_K2_per_mol_of_atoms": 1.08, "density_g_per_cm3": 4.66, "volume_Å3_per_atom": 18.38, "magnetic_order": "antiferromagnetic", "kind_of_order_is_decided_in_this_method": false, "net_moment_μB_per_formula_unit": 0.0, "dimensions_of_bonding": 3, "is_polar": false, "nearest_neighbours_Å": {"Co–C": 1.75, "Co–Si": 2.28, "Sr–C": 2.79}, "neighbours": {"Sr": "2 C at 2.79 Å (92° apart), 5 Si (1 at 3.11, 2 at 3.22 and 2 at 3.39 Å) and 5 Co (2 at 3.16, 2 at 3.41 and 1 at 3.42 Å) [1 more Si at 3.50 Å]", "Co": "1 C at 1.75 Å, 3 Si at 2.28 Å, 2 Co at 3.08 Å and 5 Sr (2 at 3.16, 2 at 3.41 and 1 at 3.42 Å)", "Si": "3 Co at 2.28 Å, 5 Sr (1 at 3.11, 2 at 3.22 and 2 at 3.39 Å) and 2 Si at 3.37 Å [1 more Sr at 3.50 Å]", "C": "2 Co at 1.75 Å (180° apart) and 4 Sr at 2.79 Å [CCo₂Sr₄ octahedron, uneven bonds, angles 85 to 95°]"}, "shortest_distances_of_other_pairs_Å": {"Sr–Sr": 3.63}, "lowest_mixture_of_other_formulas": [{"formula": "SrCo2Si2", "space_group": "I4/mmm", "share_of_atoms": 0.476, "formation_energy_eV_per_atom": -0.455, "structure_is_from": "the Materials Project"}, {"formula": "SrCoSi", "space_group": "P4/nmm", "share_of_atoms": 0.286, "formation_energy_eV_per_atom": -0.423, "structure_is_by_analogy": true}, {"formula": "Sr2C3", "space_group": "C2/m", "share_of_atoms": 0.238, "formation_energy_eV_per_atom": -0.172, "structure_is_from": "our own calculations"}], "energy_above_that_mixture_meV_per_atom": 72}, "notes_on_the_results": {"notes": ["The formation energy is relative to fcc Sr (ferromagnetic in r²SCAN, unlike the real metal; the moments lower that metal by about 8 meV per Sr atom), ferromagnetic fcc Co (lower in r²SCAN than its usual form), diamond Si and graphite.", "The magnetic order is undecided, since the lowest states are too close to rank with confidence. DFT often gives a metal weak moments that the real one lacks, so this one's may not be real."]}, "run_times": {"relaxation_and_ground_state": ["The learned potential PET-OMat, first guess at the structure, which DFT may not use (7 atoms): 11 s on 4 vCPUs (AMD EPYC).", "r²SCAN single point, 8 runs (7 atoms): from 10 s (72 k-points, spin-polarised) to 27 s (320 k-points, spin-polarised, light settings) on 4 vCPUs, summing to 2.7 min.", "r²SCAN single point, 13 runs (spin-polarised): from 8 s (14 atoms, 150 k-points, light settings) to 56 s (28 atoms, 80 k-points, light settings) on 16 vCPUs, summing to 4.5 min.", "r²SCAN relaxation, 2 runs (spin-polarised): 21 s (7 atoms, 300 k-points, 10 steps) and 63 s (14 atoms, 336 k-points, 6 steps) on 16 vCPUs.", "r²SCAN single point (7 atoms, 288 k-points, spin-polarised, light settings): 3.6 min on 4 vCPUs (Intel Xeon).", "r²SCAN single point with band energies (14 atoms, 336 k-points, bands at 258 k-points, spin-polarised): 25 s on 16 vCPUs (AMD EPYC).", "Together these used 2.1 vCPU-hours."]}}